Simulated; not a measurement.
{"formula": "LaSc2Cu6", "space_group": "P6/mmm", "property": "optical response and colour of a metal", "method": {"name": "r²SCAN", "program": "dft", "known_error": "In our tests on 21 metals, its reflectance near 633 nm missed the measured one by 4 percentage points in the median, but by 19 to 28 in copper, TiN and AuAl₂, and in an earlier test by 38 in VN."}, "notes": ["The spectrum is that of independent particles, without local fields or spin–orbit coupling. The free electrons' damping isn't calculated, but taken as 0.1 eV. The transitions between bands are smeared by 0.1 eV, and their lifetimes, which would smooth peaks and dips, are left out.", "A reflectance is a flat surface's at normal incidence, and the colour is that of its mirror reflection in daylight. They and ε are means over polarisations. The film is free-standing and has that mean ε, and the sunlight is AM1.5G. The sphere is far smaller than the wavelength, and a value for a range is a mean over photon energy. The dip is the lowest clear local minimum from 390 to 750 nm, and its place is only rough.", "r²SCAN puts the filled d bands of Cu too high, so any transitions from them begin too low, in a true metal by some tenths of an eV. r²SCAN misplaces the f levels of La, so the transitions from or to them are unreliable.", "The lowest plasmon is taken as the first energy at which ε₁ rises through zero with an ε₂ under 2, or under 5 if that zero is sharp. The strongest peak of energy loss can lie far higher. Over 8 eV ε₁ often grazes zero, so the plasmon can be many eV wide, and another zero could have counted. Its energy hasn't been tested against measurement."], "values": {"unscreened_plasma_energy_of_free_electrons_eV": 4.6, "least_unscreened_plasma_energy_over_polarisations_eV": 4.22, "polarisation_of_plasmon_and_onset": "across c", "lowest_plasmon_eV": 12.11, "interband_onset_eV": null, "reflectance_percent": {"450 nm": 46, "550 nm": 50, "633 nm": 71, "650 nm": 72}, "permittivity_at_633_nm": {"ε1": -10, "ε2": 9.4}, "dip_in_reflectance": {"wavelength_nm": 520, "reflectance_percent": 40}, "interband_ε2": {"0.5 eV": 94, "0.75 eV": 55, "1 eV": 36, "1.25 eV": 26, "1.5 eV": 22, "2 eV": 8.6, "3 eV": 11, "5 eV": 7.1}, "plasmonic_quality_−ε1/ε2_at_633_nm": 1.1, "colour_CIELAB": {"L*": 78, "a*": 16, "b*": 9, "C*": 18}, "sunlight_absorbed_by_an_opaque_piece_percent": 33, "daylight_through_a_10_nm_film_percent": 44, "width_of_hyperbolic_range_eV": 0.0, "absorption_of_a_small_sphere_in_water_um2_per_um3": {"400 to 700 nm": 24, "700 to 1350 nm": 3.9}, "mean_interband_ε2_from_800_to_2500_nm": 42}, "structure": {"cell": {"a": 7.3, "c": 3.327}, "sites": [["La", "1a", 0, 0, 0], ["Sc", "2c", "1/3", "2/3", 0], ["Cu", "6k", 0.3409, 0, 0.5]], "relaxed_in": "r²SCAN", "starting_structure": "a calculated one from the Alexandria database"}, "ground_state": {"method": "r²SCAN", "program": "dft", "energy_above_hull_meV_per_atom": 90, "magnetic_order": "none"}, "notes_on_the_results": {"notes": ["The free electrons' plasma energy is 4.60 eV (4.8 across c and 4.2 along c). The plasmon is given for light polarised across c, where the crystal conducts best. That polarisation's ε₁ first rises through zero at 2.38 eV, but with an ε₂ of 6.6 that is too damped to count as a plasmon. The lowest zero that is sharp, or has little loss, is the plasmon at 12.11 eV.", "Up to 8 eV, the mean ε₂ of the transitions between bands has local peaks of 12 at 2.8 eV and 7.1 at 5.0 eV. For light polarised across c, the ε₂ of the transitions between bands is already over 1 at 0.3 eV, the lowest energy that is looked at, so no onset is given. A clear window, in which it stays under 1 just above the plasmon, is looked for only where the plasmon lies under 5 eV.", "At 633 nm, by axis, ε is −12 + 7.0i across c and −7.8 + 14i along c. Depending on the polarisation, it reflects 76% across c and 61% along c, a contrast of 15 points.", "Between 0.5 and 5 eV, a small sphere of it in water absorbs with its most prominent peak at 2.24 eV, where its cross-section for each volume is 39 μm² per μm³ and ε is −3.7 + 5.0i for the polarisation that absorbs most. By 5 eV that cross-section has risen further, to 67. The sphere's plasmon needs ε₁ near −3.5 and a small ε₂.", "From 2.39 eV to 2.72 eV, ε₁ is negative for one polarisation and positive for another, and that is the widest of several such stretches. But to count as hyperbolic it has to be larger in size than ε₂ in both, and no such range is 0.05 eV wide. Within that stretch it comes nearest at 2.48 eV, where ε is 0.84 + 8.6i across c and −1.9 + 13i along c."]}, "run_times": {"this_property": ["r²SCAN single point with independent-particle optics (9 atoms, 468 k-points, 144 bands, k·p interpolation between the k-points): 2.3 min on 4 vCPUs (Intel Xeon)."]}}